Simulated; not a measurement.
{"material": "amorphous Sc₀.₉Ta₀.₁O₁.₆ on 4H-SiC", "family": "amorphous insulators on GaN and silicon carbide", "design": {"channel": "4H-SiC", "host": "Sc", "guest": "Ta", "share": 0.1, "nitrogen": 0}, "what": "one cell of amorphous Sc₀.₉Ta₀.₁O₁.₆", "formula": "Sc36Ta4O64", "method": "Quenched from the melt with the learned potential PET-MAD, which also gave the vibrations, and relaxed with its cell in r²SCAN (our DFT code). The gap with vibrations is from one snapshot, so its difference from the gap at rest is noisy. A gap is at Γ. It passes over one filled level for every 20 anions, and up to as many empty ones that are spread over fewer than ten atoms. The number of empty levels that are passed over is 0 in r²SCAN, 0 in HSE06, and in dielectric-dependent PBE0 0 at rest and 1 in the snapshot. So those four gaps may not all end on the same level. With no empty level passed over in each, and the same filled ones, the gaps would be 4.19, 5.33, 5.87 and 5.44 eV. Our DFT code is version 0.2.0, and VASP is version 6.6.1, in our patched build r10. PET-MAD gives forces in two ways, as the gradient of its energy and by a quicker direct prediction, which needn't agree with it. This cell was quenched with the gradient, and the glasses in the method's own check against measurements with the direct forces. The optical permittivity is from r²SCAN in VASP.", "check_against_measurements": {"summary": "Barriers for holes were compared with 18 photoemission values from three groups, mostly of simple oxides on GaN. A change of insulator within one group's values was 0.63 eV off, against 1.03 eV for predicting no change, but among the metal oxides alone it was hardly better than predicting no change. Barriers for electrons failed the same check (1.6 eV off, no better than no change), and oxynitrides, the interface's own dipole and the other properties are unchecked.", "properties": {"barrier for holes": {"bar": "missed, with an error in a change of 0.63 eV, where 0.5 was allowed and predicting no change gives 1.03", "least_change_taken_as_resolved": "0.65 eV"}}, "failed": {"barrier for electrons": "an error in a change of 1.63 eV, against a bar of 0.50 and 1.60 for predicting no change"}}, "known_limit": "Against 12 measured cases on GaN and SiC, ten of this method's conduction edges were within about 0.8 eV, as often high as low. MgO's was about 3 eV too low, and that of an oxide of Al and Ti 1.5 eV too high. So a change in the barrier for electrons between insulators was no better than predicting none.", "caveats": ["By our own rule, a cell is partly crystallised if its cations' strongest Bragg peak is over half a perfect crystal's. Glassy ones have 0.15 to 0.4 of it, and some lie between.", "The hybrid's gaps of these glasses can miss those of real films by about 2 eV either way. Silica's is 9.9 eV against a measured 8.9 (Afanas'ev and Stesmans, 2000), and MgO's barriers on GaN are 2.3 eV for holes and 0.1 for electrons, against a measured 1.2 and 2.8 (Supardan and colleagues, 2019)."], "quench_ps": 13.8, "partly_crystallised": false, "density_g_cm3": 4.443, "optical_permittivity_zz": 4.403, "gap_ev": {"r2scan": 4.19, "hse06": 5.326, "dielectric_dependent_pbe0": 5.874, "dielectric_dependent_pbe0_with_vibrations": 5.555}, "cations": {"Sc": {"anions_around": 6.194, "median_bond_angstrom": 2.125}, "Ta": {"anions_around": 6.0, "median_bond_angstrom": 2.009}}, "largest_force_left_ev_angstrom": 0.032, "structure_from_learned_potential": {"lattice_angstrom": [[11.026, 0.0, 0.0], [0.0, 11.026, 0.0], [0.0, 0.0, 11.026]], "sites_fractional": [["Sc", 0.9761, 0.1034, 0.3794], ["O", 0.5031, 0.847, 0.0038], ["O", 0.2954, 0.0617, 0.779], ["Sc", 0.9805, 0.8793, 0.5927], ["Ta", 0.7107, 0.8924, 0.7277], ["O", 0.7108, 0.5869, 0.0004], ["O", 0.7096, 0.9634, 0.8923], ["Sc", 0.52, 0.2616, 0.3935], ["O", 0.7458, 0.7051, 0.3854], ["O", 0.0675, 0.0049, 0.5016], ["O", 0.9712, 0.6747, 0.1773], ["Ta", 0.8984, 0.174, 0.7388], ["O", 0.5157, 0.1642, 0.5659], ["O", 0.7305, 0.565, 0.66], ["Sc", 0.7204, 0.0265, 0.2436], ["Sc", 0.5139, 0.9879, 0.5258], ["Sc", 0.3545, 0.7726, 0.4466], ["O", 0.8955, 0.469, 0.4917], ["Sc", 0.3965, 0.2529, 0.1286], ["Sc", 0.5311, 0.2391, 0.7319], ["O", 0.0208, 0.2942, 0.3762], ["Sc", 0.0277, 0.6992, 0.9783], ["Sc", 0.3613, 0.4352, 0.8748], ["O", 0.6637, 0.7493, 0.8151], ["O", 0.0589, 0.2003, 0.0634], ["O", 0.727, 0.1987, 0.69], ["O", 0.8499, 0.965, 0.3609], ["Sc", 0.3949, 0.705, 0.0072], ["O", 0.2449, 0.5632, 0.8088], ["O", 0.8795, 0.8031, 0.971], ["O", 0.2019, 0.7017, 0.0493], ["O", 0.2165, 0.46, 0.4023], ["Sc", 0.2933, 0.3925, 0.5792], ["Sc", 0.9012, 0.9787, 0.9436], ["O", 0.6939, 0.3204, 0.4624], ["Sc", 0.857, 0.5412, 0.1111], ["O", 0.9885, 0.7297, 0.4678], ["O", 0.9408, 0.3898, 0.1683], ["Sc", 0.0248, 0.3303, 0.5513], ["Sc", 0.8711, 0.2301, 0.0998], ["O", 0.4271, 0.395, 0.4635], ["Sc", 0.6403, 0.5663, 0.8248], ["Sc", 0.8363, 0.3731, 0.3387], ["Sc", 0.1245, 0.5995, 0.4724], ["Sc", 0.8715, 0.7985, 0.2883], ["O", 0.7337, 0.4923, 0.2335], ["Sc", 0.6882, 0.7954, 0.9966], ["O", 0.3749, 0.3369, 0.729], ["O", 0.2873, 0.1185, 0.0466], ["Sc", 0.1512, 0.771, 0.2049], ["Sc", 0.8259, 0.6446, 0.5311], ["Sc", 0.4316, 0.0063, 0.2401], ["Sc", 0.3867, 0.5047, 0.3165], ["O", 0.1212, 0.4725, 0.6205], ["O", 0.1344, 0.8747, 0.6879], ["O", 0.1807, 0.3507, 0.9039], ["O", 0.0332, 0.9109, 0.1852], ["O", 0.073, 0.1594, 0.7301], ["O", 0.8062, 0.0545, 0.0851], ["O", 0.3715, 0.1686, 0.3037], ["O", 0.5016, 0.3694, 0.2404], ["O", 0.1294, 0.1166, 0.2762], ["O", 0.6206, 0.393, 0.7657], ["O", 0.7101, 0.3014, 0.0505], ["O", 0.6967, 0.9704, 0.5689], ["O", 0.9034, 0.1785, 0.5447], ["O", 0.4721, 0.5824, 0.899], ["Sc", 0.6533, 0.1359, 0.9869], ["O", 0.4628, 0.3565, 0.0021], ["O", 0.2277, 0.6947, 0.3455], ["Ta", 0.1464, 0.0359, 0.1259], ["Ta", 0.2127, 0.7278, 0.7436], ["O", 0.5322, 0.9172, 0.706], ["O", 0.5508, 0.0913, 0.1322], ["O", 0.7123, 0.8313, 0.1859], ["O", 0.4812, 0.6136, 0.1633], ["O", 0.4698, 0.6378, 0.409], ["O", 0.3365, 0.9415, 0.5262], ["O", 0.4901, 0.8677, 0.3487], ["O", 0.088, 0.9968, 0.9596], ["O", 0.8267, 0.7891, 0.6453], ["O", 0.5214, 0.125, 0.8687], ["Sc", 0.1809, 0.1527, 0.8836], ["Sc", 0.7516, 0.3929, 0.6317], ["O", 0.2059, 0.2394, 0.5313], ["O", 0.2719, 0.9199, 0.1838], ["O", 0.8693, 0.1754, 0.9045], ["O", 0.6003, 0.0829, 0.3718], ["Sc", 0.7257, 0.1394, 0.5084], ["O", 0.923, 0.3553, 0.7203], ["Sc", 0.1042, 0.3763, 0.0747], ["Sc", 0.4344, 0.961, 0.8533], ["Sc", 0.2097, 0.0478, 0.6116], ["Sc", 0.5952, 0.453, 0.1025], ["O", 0.2514, 0.3627, 0.18], ["O", 0.2592, 0.6796, 0.5838], ["O", 0.0011, 0.5169, 0.9739], ["O", 0.8225, 0.1908, 0.2822], ["Sc", 0.2042, 0.2737, 0.3436], ["O", 0.3244, 0.8016, 0.8454], ["O", 0.0521, 0.677, 0.7964], ["Sc", 0.5888, 0.7138, 0.2916], ["Sc", 0.0758, 0.4791, 0.8037], ["O", 0.8836, 0.9914, 0.7399]]}, "structure_after_r2scan": {"lattice_angstrom": [[10.683, 0.56, 0.025], [0.56, 10.377, 0.082], [0.025, 0.082, 11.383]], "sites_fractional": [["Sc", 0.0077, 0.0807, 0.3369], ["O", 0.4908, 0.8721, 0.0367], ["O", 0.3189, 0.0561, 0.7544], ["Sc", 0.9906, 0.9157, 0.5709], ["Ta", 0.7303, 0.8919, 0.7421], ["O", 0.7092, 0.6098, 0.0057], ["O", 0.7001, 0.974, 0.9022], ["Sc", 0.5045, 0.2378, 0.4024], ["O", 0.7055, 0.7256, 0.4369], ["O", 0.1298, 0.9701, 0.4527], ["O", 0.9615, 0.6858, 0.2249], ["Ta", 0.8771, 0.1867, 0.7355], ["O", 0.4325, 0.0899, 0.5324], ["O", 0.6686, 0.5708, 0.6507], ["Sc", 0.7247, 0.044, 0.2337], ["Sc", 0.5487, 0.9305, 0.5113], ["Sc", 0.3286, 0.7602, 0.4362], ["O", 0.9202, 0.4985, 0.4648], ["Sc", 0.3982, 0.2523, 0.1431], ["Sc", 0.4816, 0.1713, 0.6925], ["O", 0.0144, 0.2779, 0.3902], ["Sc", 0.0535, 0.7353, 0.9479], ["Sc", 0.4138, 0.4149, 0.8665], ["O", 0.6167, 0.7789, 0.8374], ["O", 0.0593, 0.2058, 0.0099], ["O", 0.6995, 0.1776, 0.6642], ["O", 0.8604, 0.9741, 0.374], ["Sc", 0.3766, 0.7239, 0.0245], ["O", 0.3097, 0.5545, 0.7485], ["O", 0.8777, 0.798, 0.996], ["O", 0.1958, 0.6853, 0.0596], ["O", 0.2456, 0.4399, 0.4191], ["Sc", 0.3043, 0.4245, 0.5952], ["Sc", 0.891, 0.9881, 0.946], ["O", 0.7099, 0.3116, 0.451], ["Sc", 0.8665, 0.5812, 0.1089], ["O", 0.9627, 0.7458, 0.4897], ["O", 0.9467, 0.4063, 0.1643], ["Sc", 0.023, 0.3153, 0.5629], ["Sc", 0.8779, 0.2448, 0.0917], ["O", 0.4812, 0.3345, 0.5592], ["Sc", 0.635, 0.5832, 0.8319], ["Sc", 0.8399, 0.3852, 0.3357], ["Sc", 0.0931, 0.5888, 0.4612], ["Sc", 0.8452, 0.7888, 0.3378], ["O", 0.7233, 0.5381, 0.2394], ["Sc", 0.6816, 0.8119, 0.016], ["O", 0.3277, 0.3026, 0.7374], ["O", 0.3012, 0.1153, 0.0298], ["Sc", 0.1224, 0.7766, 0.2022], ["Sc", 0.8125, 0.6362, 0.5669], ["Sc", 0.4402, 0.9693, 0.2009], ["Sc", 0.351, 0.5184, 0.2844], ["O", 0.1055, 0.4674, 0.6288], ["O", 0.1442, 0.8991, 0.6732], ["O", 0.2221, 0.3798, 0.9219], ["O", 0.0299, 0.9559, 0.1949], ["O", 0.0546, 0.2124, 0.7509], ["O", 0.8013, 0.0721, 0.0789], ["O", 0.3698, 0.1525, 0.299], ["O", 0.4904, 0.3683, 0.2599], ["O", 0.1321, 0.1573, 0.2234], ["O", 0.5817, 0.3975, 0.7881], ["O", 0.7192, 0.3385, 0.0538], ["O", 0.746, 0.9344, 0.5741], ["O", 0.9369, 0.1205, 0.5657], ["O", 0.4795, 0.5758, 0.9417], ["Sc", 0.636, 0.1814, 0.9801], ["O", 0.487, 0.3383, 0.0197], ["O", 0.2072, 0.6765, 0.3298], ["Ta", 0.1523, 0.045, 0.0909], ["Ta", 0.2618, 0.7509, 0.7075], ["O", 0.557, 0.9616, 0.6979], ["O", 0.5582, 0.1044, 0.1391], ["O", 0.6993, 0.8411, 0.2081], ["O", 0.4605, 0.63, 0.1724], ["O", 0.452, 0.6085, 0.4069], ["O", 0.3745, 0.8407, 0.5913], ["O", 0.4667, 0.8607, 0.3524], ["O", 0.0836, 0.9419, 0.967], ["O", 0.8313, 0.7365, 0.7175], ["O", 0.5025, 0.1423, 0.8675], ["Sc", 0.2195, 0.1933, 0.8484], ["Sc", 0.6559, 0.3843, 0.6201], ["O", 0.204, 0.2271, 0.5327], ["O", 0.2721, 0.9013, 0.1595], ["O", 0.8304, 0.1924, 0.8929], ["O", 0.6196, 0.0715, 0.3894], ["Sc", 0.7629, 0.1179, 0.4934], ["O", 0.8542, 0.357, 0.6701], ["Sc", 0.111, 0.3914, 0.0661], ["Sc", 0.4633, 0.95, 0.8572], ["Sc", 0.2545, 0.0389, 0.5835], ["Sc", 0.5876, 0.4791, 0.0977], ["O", 0.2458, 0.3871, 0.1885], ["O", 0.2305, 0.6593, 0.5584], ["O", 0.0128, 0.5421, 0.9669], ["O", 0.8363, 0.1976, 0.2655], ["Sc", 0.2032, 0.2683, 0.3506], ["O", 0.3411, 0.7999, 0.8483], ["O", 0.1073, 0.6949, 0.7874], ["Sc", 0.5865, 0.6811, 0.3087], ["Sc", 0.1266, 0.5024, 0.8004], ["O", 0.889, 0.984, 0.7578]]}, "run_times": ["r²SCAN and HSE06 on the channel's crystal in our DFT code (8 atoms): 8 s on 16 vCPUs (Intel Xeon).", "melt and quench of the insulator on the channel with PET-MAD, 10 runs (279 atoms): 641 to 1,990 s each on 16 vCPUs (AMD EPYC, Intel Xeon).", "r²SCAN relaxation of the stack in our DFT code, 10 runs (375 atoms): 210 to 721 s each on 16 vCPUs (Intel Xeon).", "melt, quench and vibrations of the glass with PET-MAD, on its energy's gradient, 6 runs (104 atoms): 2,960 to 3,583 s each on 4 vCPUs (AMD EPYC).", "r²SCAN relaxation of the glass in our DFT code, 6 runs (104 atoms): 109 to 654 s each on 16 vCPUs (AMD EPYC, Intel Xeon).", "levels of the glass in our DFT code, once with HSE06 and twice with dielectric-dependent PBE0, 6 runs (104 atoms): 210 to 414 s each on 16 vCPUs (AMD EPYC)."]}